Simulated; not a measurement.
{"film": "CuAl", "face": "η₂-CuAl(001)", "precursor": "Cu(hfac)2", "co_reactants": ["AlI3", "H2"], "abbreviations": {"Hhfac": "hexafluoroacetylacetone (enol), C5H2O2F6", "hfac": "hexafluoroacetylacetonate, C5HO2F6"}, "about": "A calculated cycle of thermal atomic layer deposition (ALD), in growth on one face of the film itself, so it says nothing of nucleation on another material. Its values are calculated, and use a measurement only where they say so. The precursor and the process may never have been tried, and volatility wasn't calculated. * marks an adsorbed species, (g) a gas and (s) a solid. Formulas show which atoms are joined, and no multiple bonds.", "caveat": "In rev-vdW-DF2's tests of this slab with Cl, CO and an adatom, a finer k-mesh than the energies' moved an energy of adsorption by up to 0.02 eV (1.6%), a wider cell (where the site was the same) by 0.01 eV (1.1%), and more held layers by 0.05 eV (3.6%), where the percentages are of those energies' mean size. The film is taken to be this form of the crystal, though it may grow in another, or be amorphous.", "series": ["Thermal ALD on η₂-CuAl(001) with AlI3 and then H2, in which the metal's precursor changes", "Thermal ALD on η₂-CuAl(001) from Cu(hfac)2, in which the co-reactant changes", "Thermal ALD from Cu(hfac)2 and AlI3 and then H2, in which the film or its face changes"], "conditions": "Cu(hfac)2 at 10 Pa for 2 s, then AlI3 at 100 Pa for 10 s, then H2 at 100 Pa for 10 s, each followed by 5 s in vacuum. Single AlI3 units are in equilibrium with larger molecules, which are taken to land as such units with no barrier.", "method": {"slab": "The slab was cut from the crystal at rev-vdW-DF2's lattice (a = 12.064, b = 4.085, c = 6.914 Å), and is 11.3 Å thick, with its lowest 70% of atoms held and Al and Cu outermost. That cell is monoclinic, with β = 124.9°. In rev-vdW-DF2 it had the lowest surface energy of 43 endings of 6 low-index faces that aren't polar, each in its smallest cell, at chemical potentials midway between those of the film's equilibria with its two neighbouring solids.", "dft": "Plane-wave PAW DFT in our DFT code. Each adsorbed fragment and each step was calculated alone on a slab about 11 to 14 Å wide. Learned potentials proposed poses and paths, and rev-vdW-DF2 gave the structures and the adsorbates' harmonic vibrations. r²SCAN+rVV10, optB88-vdW and RPBE are single points on those. optB88-vdW is close kin to rev-vdW-DF2, so their agreement shows little. RPBE has no dispersion, and can leave a molecule unbound on those structures, which acts as a false barrier to its landing, so its kinetics means little for bulky precursors.", "network": "The steps were listed by rule: the loss of each ligand, the scissions of small fragments, chosen transfers of H and of ligands, and the ways to volatile products. A step outside that list may be faster. A metal complex or silane that any of our cycles doses is taken only in the pose in which it lands, even where a step makes it on the face. Some have a form that is lower by 0.2 to about 2 eV, so such a step can be far too slow. A larger ligand breaks down only by the one or two routes that a rough search with the learned potential PET-MAD found easiest, and takes H in one order. That choice matters: for one Ru precursor, adding other cycles' carbon fragments cut the growth 7 to 600 times, and the precursor's own deposition thousands of times. The co-reactant by itself runs on all this cycle's steps, which depend on the precursor's ligands, so its own deposit, and whether growth counts as self-limited, can differ greatly between cycles on one face.", "rates": "Harmonic transition-state theory, on the adsorbates' own modes less a saddle's lowest, with those under 50 cm⁻¹ raised to that, and ideal gases with their full entropy. There's no tunnelling, and equivalent paths count once. Diffusion and a molecule's landing in its adsorbed state are assumed to have no barrier. An atom joins or leaves a solid, with no barrier, as a bare adatom. On a flat face a lone one usually lies well above the solid, so the last ligand may leave more easily at a real step or island. A metal atom can also do so with one of the face's O, as at a kink, and in a further run with one halogen. Either can give etching, which may or may not be real. Where DFT's layers of a compound film's own elements, or of Al or Zn, gather into islands, atoms also pass straight between those and the solids, which can speed etching as well as growth, though a step's values are a lone adatom's. Other atoms first have to leave theirs.", "simulation": "Our own mean-field rate equations, with 15 sites a nm² and nothing fitted to measurements, ran from the clean face for up to 100 cycles. Residues can go on building up for thousands, so even a growth that isn't marked as still changing may later fall, or stop. By-products never return, one with a metal, Si or B but no C or H leaves no faster than its vapour pressure in that functional allows (where it isn't also a reactant, and the calculated solids and 100 Pa of O2 can make it up; RPBE's is often many powers of ten above the others', and can give false etching), and the face keeps its structure. In a cycle, residues stay on top and block the face, and a solid that their chemical potentials favour is only noted. The precursor was also run by itself, on the steps that all its cycles on this face share, and once more with its metal's carbides, nitrides, oxides and phosphides free to grow and one atomic layer of the film within reach. Any carbon of its own can also become graphite, with no barrier, in a third such run, and in no other. In those three its own O, and its N except on a nitride, are crowded as its other fragments are. No other solid has a surface of its own, so the model can miss the growth of an oxide that ends a real window. The cycles ended sooner only where they repeated exactly, or were very slow to integrate. Any others are marked as still changing if their deposit varied by over 5% plus 0.005 atoms a nm² in the last 30, unless they swing. A swing's mean can depend on the time steps. The metal and each calculated compound of the film's two elements can grow, with no barrier to nucleation or to mixing, though a bare metal atom reaches a compound only through its pure solid, and one atomic layer of the earlier film can react in each cycle, or in the whole of a reactant's run by itself. Many windows rest on that depth. Bare foreign adatoms that are under 1e-20 a site name no solid, unless the face also holds islands of them, or bare carbon chains.", "crowding": "A fragment's binding weakens as in DFT's layers of it, or of one with the same two or more atoms other than H, and steeply beyond the densest, which a small cell can make too sharp for a large ligand. Any other, and NH3, is raised by the layer's spreading pressure times its van der Waals footprint, and if it's volatile by at most its binding. Any attraction in DFT's layers is left out, unless single atoms gather into islands. A gas with a calculated vapour pressure counts as volatile above 1e-4 Pa, a sharp switch that can itself start or stop the growth. Only this cycle's own layers lend their curves, so another cycle on this face may crowd the same fragment differently. A molecule that may lie on top of the layer takes almost no room, so one that evaporates slowly can pile up past a layer. A metal complex's saddle is raised as its reactants are, and any other by the mean of its two sides. There are no hydrogen bonds between unlike species, so NH3 and H2O are hindered too much. In 5678 of our rev-vdW-DF2 calculations of a fragment or a saddle in a layer of another, made after this rule was chosen, the mean rise was 0.52 eV, and 0.80 eV by this rule, whose mean error was 0.50 eV (77% of the rises' mean size). 40% of those layers were of O, CO, Cl or F, and 75% on pure metals. A full layer can jam, since a step's products need their whole size in it, which can give a false lack of growth. Growth can be very sensitive to those sizes: making one residue 7% smaller cut one cycle's a hundredfold, and giving fragments that differ only in H their own sizes, in place of one, moved some onsets by over 200 K, in several functionals alike. The model also assumes that H crowds only H, that bare metal atoms crowd only each other, that a co-reactant's own O, N, halogen, Si, B, Al or Zn species crowd only each other (but for O beside a halide or oxide precursor), and that all the rest crowd each other. In DFT's layers those groups do crowd each other. The assumption stands in for a real layer's defects and for reactions on top of it, so the groups' amounts can add up to more than a real face holds. One further run has a single group. Where a layer was calculated in two cells, and its lone fragment binds more strongly in the wider one than in the narrower, that gain is left out, as is any smaller repulsion."}, "checks_against_measurements": ["This model missed our pass mark against published processes (70% of each outcome right, and temperatures within 50 K, better than guessing their median and 75% in order). So did an earlier version, whose cases guided its changes. It ran at its own doses, on flat faces, and is fitted to no case, but wasn't built blind to any. Growth counted, self-limited or not, at any temperature that the paper tried, unless one foreign solid stayed favoured. The figures are rev-vdW-DF2's. Its new cases are too few for a pass. Of 6 processes that grew the metal, it grew it in 3, but all of those are just old cases with one more dose. In 6 that grew an oxide or a nitride, it grew no metal, but nothing else either. For 7 precursors, its temperatures of decomposition were a mean 219 K from the published ones (42% of the absolute temperature; +162 K with its sign), or 120 K (23%; +40 K) if their carbon can become graphite, against 85 K for guessing their median. Many of the published ones are only upper bounds, and one is disputed. On the old cases, which are no test of the changes, it grew the metal in 19 of the 24 that did (RPBE in 4, and rev-vdW-DF2 in 2 if every adsorbate crowds every other), and wrongly in 3 of the 11 that didn't. It was off by 78 K (16%; +58 K) in 18 lowest reported temperatures of growth, against 47 K for guessing, and by 267 K (50%; +255 K) in 8 of decomposition, or 126 K (24%; +37 K) with graphite, against 86 K. Temperatures outside 50 to 650 °C count as those ends, and without graphite 9 of the 15 precursors didn't decompose below 650 °C. Most of the processes that grew the metal burn the ligands of Ru, Rh or Ir, and none confirms the model's growth from a chloride, or of a silicide or an aluminide.", "The model also missed our pass mark on published processes for Co, Cu, Ni, Pt, W and four nitrides, with no silicide or aluminide among them. They were listed beforehand, but the model was then changed after runs on closely related cycles, and a few weren't calculated. In rev-vdW-DF2 it grew the metal in 13 of 15 that did (7 if every adsorbate crowds every other, and 4 in RPBE), though two of those were only a Cu precursor's own decomposition. The count stayed at 13 until more of nitrogen's steps were added, which made it 14, but that came after these results had been seen, so the gain is no test. It grew the metal in just 2 of 12 more that had been set aside as poorer tests. It grew a conducting nitride in 2 of 10 that did, and only from 450 °C. Of 28 that gave an oxide, another nitride or nothing, it wrongly grew the conductor in 11 (4 with that crowding), and nothing in 14. With O₂ or O₃ as the only co-reactant, all 12 processes of Co, Cu, Ni and W really gave oxides, but it gave the metal in 7. It was off by a mean 122 K (23% of the absolute temperature; +89 K with its sign) in 11 lowest reported temperatures of growth, most of all on the nitrides, against 79 K for guessing their median. In 11 temperatures of decomposition, many only bounds and none on Cu or Ni, it was off by 264 K (51%; +264 K), or 135 K (26%; +84 K) with graphite, against 66 K. Those figures count as 650 °C the 2 that didn't grow below that, and the 7 that didn't decompose (1 with graphite).", "Against the tabulated enthalpies of 26 whole reactions of 12 precursors (halides, carbonyls and RuO₄), for each molecule of precursor, the mean absolute error was 1.57 eV (47% of the mean size) in rev-vdW-DF2, 1.59 (47%) in r²SCAN+rVV10, 1.94 (57%) in optB88-vdW and 1.76 (52%) in RPBE. Every one was too far uphill in every method, so the methods' spread doesn't show this error. VASP repeated three of them in all but RPBE, and was a further 0.05 to 0.36 eV uphill (2% to 13% of the error). In rev-vdW-DF2, 93 differences between them of over 0.3 eV (5.1 on average) were 15% off, and 95% had the right sign. So rev-vdW-DF2 missed our pass mark (0.5 eV and 15%). For 3 that burn two precursors' ligands, the mean absolute error was 5.53 eV (8.9% of the mean size) in rev-vdW-DF2, 4.46 (7.1%) in r²SCAN+rVV10, 5.67 (9.1%) in optB88-vdW and 4.88 (7.8%) in RPBE. So rev-vdW-DF2 missed our pass mark (the same).", "Against 15 barriers of small molecules on Ru, Rh, Ir and NiAl, derived from measurements (three are those of functionals that match molecular beams, one of them RPBE), the mean absolute error was 0.41 eV (46% of the mean size) in rev-vdW-DF2, 0.50 (55%) in r²SCAN+rVV10, 0.35 (39%) in optB88-vdW and 0.16 (18%) in RPBE. On average rev-vdW-DF2 put the 7 from the gas 0.56 eV (77%) too low, the 5 splittings on the surface 0.29 eV (31%) too low and the 3 recombinations 0.28 eV (22%) too high. In rev-vdW-DF2, 29 differences between them of over 0.2 eV (0.87 on average) were 58% off, and 86% had the right sign. So rev-vdW-DF2 missed our pass mark (0.2 eV and 25%, with differences under 50% off and 85% right in sign). RPBE met it. Trends between faces are barely tested. No measured case had a halogen, a precursor or a large ligand, or was on Mo or a silicide.", "Against 9 binding energies of H, O and small molecules on Ru, Rh and Ir, derived from measurements, the mean absolute error was 0.33 eV (29% of the mean size) in rev-vdW-DF2, 0.49 (43%) in r²SCAN+rVV10, 0.33 (29%) in optB88-vdW and 0.29 (25%) in RPBE. In rev-vdW-DF2, all of them were too strong. RPBE's error is mostly that of NH₃ and two alkanes, which it binds too weakly or not at all. In rev-vdW-DF2, 7 differences between them of over 0.2 eV (0.61 on average) were 25% off, and 100% had the right sign. So rev-vdW-DF2 missed our pass mark (0.2 eV and 25%, with differences under 50% off and 85% right in sign). Trends between faces are barely tested. No measured case had a halogen, a precursor or a large ligand, or was on Mo or a compound."], "this_network": {"fragments": 94, "steps": {"with a saddle": 121, "with no saddle on their lowest proposed path": 2, "with an estimated top": 5, "dropped, since a fragment of theirs falls apart by itself": 2, "left out for want of a value": 1}, "layers": 15, "left_out": ["AlH(hfac)* → AlH* + hfac*"]}, "how_steps_are_given": "Each functional's list is the reaction energy and the barrier (electronic, in eV), and log10 of the rate constant per second at 200, 300 and 400 °C. All are for the bare face, and count from reactants that lie apart, so crowding changes them. A rate is the constant times each reactant's coverage, and a landing's is for one site at its dose's pressure. The bonds and the prefactor are rev-vdW-DF2's, and the prefactor goes with the electronic barrier at 300 °C. The lists of fastest steps rank only scissions, chosen transfers and desorption, and not additions or most other reverse steps, which may be faster.", "cycle": {"simulation": "rev-vdW-DF2's at 400 °C", "outcome": "no growth of CuAl", "route": "A closed route for one unit of film, which doesn't run at any useful rate. It's pieced together from the commonest steps in any of that simulation's cycles, with a preference for taking up a co-reactant and for ordinary by-products.", "net": {"reaction": "Cu(hfac)2(g) + [AlI3]2(g) + 21/2 H2(g) → CuAl(s) + Al(hfac)I2(g) + CH3CCH(g) + C2H4(g) + 2 H2O(g) + 6 HF(g) + 4 HI(g)", "electronic energy, and free energy at 200, 300 and 400 °C with each gas at 1 bar, in eV": {"rev-vdW-DF2": [-1.26, -3.21, -3.81, -4.39], "r²SCAN+rVV10": [-0.98, -2.92, -3.53, -4.1], "optB88-vdW": [-0.79, -2.73, -3.34, -3.91], "RPBE": [-2.71, -4.66, -5.26, -5.84]}, "agreement": "The functionals agree on the sign at 300 °C, where they differ by up to 1.92 eV, or 48% of its mean size.", "by_other_methods": {"about": "Enthalpy at 298 K, partly from measurement. The gases and the solid's free atoms are in each method, in Gaussians, with rev-vdW-DF2's vibrations. The atoms condense by their elements' measured enthalpies of sublimation (CRC Handbook, 2000), and a compound forms from its elements in rev-vdW-DF2. It has no spin–orbit coupling, whose lowering of a heavy atom would put deposition further downhill. No rate or simulation uses it. Against the tabulated enthalpies of 12 reductions of gaseous halides and oxides by H₂, the mean absolute error was 0.46 eV (20% of the mean size) in ωB97M-V, 0.55 (23%) in ωB97M(2) and 0.35 (15%) in CCSD(T). So ωB97M-V missed our pass mark (0.5 eV and 15%). On the 26 reactions by which the slabs' methods were checked, the mean absolute error was 0.72 eV (21% of the mean size) in ωB97M-V, 0.85 (25%) in ωB97M(2) and 0.32 (9.4%) in CCSD(T). On the 3 that burn ligands, the mean absolute error was 1.68 eV (2.7% of the mean size) in ωB97M-V, 1.68 (2.7%) in ωB97M(2) and 0.32 (2.1%) in CCSD(T) (on the 1 that gave a value). No scored case had Rh or Ir.", "enthalpy_at_25_°C_eV": {"ωB97M-V": -0.94, "ωB97M(2)": -1.12}}}, "doses": [{"dose": "Cu(hfac)2", "sum": "CuAl(s) + Cu(hfac)2(g) → 2 Cu(s) + Al(hfac)* + CC(O)CHC(C)O* + 6 F*", "steps": [{"step": "Cu(hfac)2(g) → Cu(hfac)2*", "rev-vdW-DF2": [-5.24, 0.0, 3.6, 3.5, 3.5], "r²SCAN+rVV10": [-5.44, 0.0, 3.6, 3.5, 3.5], "optB88-vdW": [-5.73, 0.0, 3.6, 3.5, 3.5], "RPBE": [-2.63, 0.0, 3.6, 3.5, 3.5]}, {"step": "Cu(hfac)2* → Cu(CF2C(O)CHC(CF3)O)(hfac)* + F*, with no saddle by assumption", "note": "Many starts of Cu(hfac)2* fell apart as they relaxed on the learned potential PET-MAD, so the simulation lets it split and rejoin with no saddle, beside any path that has one. DFT didn't test that.", "reaction_energy_eV": {"rev-vdW-DF2": -2.26, "r²SCAN+rVV10": -2.28, "optB88-vdW": -2.41, "RPBE": -2.24}}, {"step": "Cu(CF2C(O)CHC(CF3)O)(hfac)* → Cu(hfac)* + CF2C(O)CHC(CF3)O*", "rev-vdW-DF2": [-1.1, 0.16, 10.8, 11.1, 11.4], "r²SCAN+rVV10": [-0.96, 0.19, 10.5, 10.9, 11.2], "optB88-vdW": [-1.09, 0.15, 10.9, 11.2, 11.4], "RPBE": [0.1, 11.5, 11.7, 11.9], "bonds_at_the_saddle": "Cu–C 2.85 Å", "log10_prefactor": 12.6}, {"step": "Cu(hfac)* → Cu* + hfac*", "rev-vdW-DF2": [0.12, 0.83, 4.0, 5.5, 6.6], "r²SCAN+rVV10": [0.44, 1.15, 0.6, 2.8, 4.3], "optB88-vdW": [0.05, 0.77, 4.7, 6.1, 7.1], "RPBE": [0.01, 0.69, 5.6, 6.8, 7.7], "bonds_at_the_saddle": "Cu–O 3.54 Å", "log10_prefactor": 12.9}, {"step": "CF2C(O)CHC(CF3)O* → CF3C(O)CHC(CF)O* + F*", "note": "Its lowest proposed path had no saddle. Any further barrier is the height of a pose on that path over the lowest one.", "rev-vdW-DF2": [-1.8, 0.08, 12.2, 12.3, 12.4], "r²SCAN+rVV10": [-1.74, 0.1, 12.0, 12.1, 12.2], "optB88-vdW": [-1.96, 0.04, 12.5, 12.6, 12.6], "RPBE": [-1.72, 0.14, 11.5, 11.7, 11.9], "log10_prefactor": 13.0}, {"step": "CF3C(O)CHC(CF)O* → CF2C(O)CHC(CF)O* + F*", "rev-vdW-DF2": [-1.53, 0.24, 10.1, 10.5, 10.8], "r²SCAN+rVV10": [-1.55, 0.23, 10.2, 10.6, 10.9], "optB88-vdW": [-1.69, 0.21, 10.4, 10.7, 11.0], "RPBE": [-1.03, 0.4, 8.4, 9.2, 9.7], "bonds_at_the_saddle": "C–F 1.58 Å", "log10_prefactor": 12.6}, {"step": "CF2C(O)CHC(CF)O* → CC(O)CHC(CF2)O* + F*", "rev-vdW-DF2": [-2.48, 0.4, 8.9, 9.6, 10.2], "r²SCAN+rVV10": [-2.61, 0.4, 8.9, 9.6, 10.2], "optB88-vdW": [-2.48, 0.42, 8.6, 9.4, 10.0], "RPBE": [-2.77, 0.37, 9.2, 9.9, 10.4], "bonds_at_the_saddle": "C–F 1.72 Å", "log10_prefactor": 13.1}, {"step": "CC(O)CHC(CF2)O* → CC(O)CHC(CF)O* + F*", "rev-vdW-DF2": [-1.58, 0.18, 11.2, 11.5, 11.7], "r²SCAN+rVV10": [-1.69, 0.16, 11.5, 11.7, 11.9], "optB88-vdW": [-1.72, 0.12, 11.9, 12.1, 12.2], "RPBE": [-1.39, 0.28, 10.2, 10.7, 11.0], "bonds_at_the_saddle": "C–F 1.82 Å", "log10_prefactor": 13.1}, {"step": "CC(O)CHC(CF)O* → CC(O)CHC(C)O* + F*", "rev-vdW-DF2": [-2.13, 0.15, 12.2, 12.4, 12.6], "r²SCAN+rVV10": [-2.06, 0.29, 10.7, 11.2, 11.5], "optB88-vdW": [-2.17, 0.09, 12.8, 12.9, 13.0], "RPBE": [-2.11, 0.1, 12.8, 12.9, 13.0], "bonds_at_the_saddle": "C–F 1.93 Å", "log10_prefactor": 13.7}, {"step": "Cu* → Cu(s)", "reaction_energy_eV": {"rev-vdW-DF2": -0.56, "r²SCAN+rVV10": -0.84, "optB88-vdW": -0.5, "RPBE": -0.47}}, {"step": "CuAl(s) → Cu(s) + Al*", "reaction_energy_eV": {"rev-vdW-DF2": 0.6, "r²SCAN+rVV10": 0.85, "optB88-vdW": 0.48, "RPBE": 0.65}}, {"step": "Al* + hfac* → Al(hfac)*", "rev-vdW-DF2": [-0.4, 2.2, 4.1, 5.4], "r²SCAN+rVV10": [-0.58, 1.03, 2.1, 4.0, 5.3], "optB88-vdW": [-0.32, 1.1, 1.4, 3.4, 4.8], "RPBE": [-0.17, 1.23, 0.0, 2.2, 3.8], "bonds_at_the_saddle": "Al–O 3.64 Å", "log10_prefactor": 13.1}]}, {"dose": "AlI3", "sum": "2 Cu(s) + Al(hfac)* + [AlI3]2(g) + CC(O)CHC(C)O* → 2 CuAl(s) + Al(hfac)I2(g) + CCCHC(C)O* + 4 I* + O*", "steps": [{"step": "CC(O)CHC(C)O* → CCCHC(C)O* + O*", "rev-vdW-DF2": [-0.87, 0.96, 3.5, 5.2, 6.5], "r²SCAN+rVV10": [-0.66, 1.09, 2.1, 4.1, 5.5], "optB88-vdW": [-1.11, 0.77, 5.5, 6.9, 7.9], "RPBE": [-0.94, 0.9, 4.1, 5.8, 6.9], "bonds_at_the_saddle": "C–O 1.90 Å", "log10_prefactor": 13.7}, {"step": "[AlI3]2(g) → 2 AlI3*", "rev-vdW-DF2": [-4.03, 0.0, 3.1, 1.4, 0.2], "r²SCAN+rVV10": [-4.09, 0.0, 4.0, 2.5, 1.1], "optB88-vdW": [-4.18, 0.0, 3.4, 1.7, 0.4], "RPBE": [-2.27, 0.0, -0.9, -1.9, -2.6]}, {"step": "AlI3* → AlI2* + I*", "times": "2", "rev-vdW-DF2": [-0.08, 0.15, 11.2, 11.5, 11.7], "r²SCAN+rVV10": [-0.01, 0.35, 9.0, 9.7, 10.1], "optB88-vdW": [-0.06, 0.13, 11.4, 11.6, 11.8], "RPBE": [0.0, 0.36, 9.0, 9.7, 10.1], "bonds_at_the_saddle": "Al–I 3.65 Å", "log10_prefactor": 12.8}, {"step": "AlI2* → AlI* + I*", "times": "2", "rev-vdW-DF2": [-0.13, 0.14, 11.1, 11.3, 11.5], "r²SCAN+rVV10": [0.04, 0.36, 8.7, 9.4, 9.9], "optB88-vdW": [-0.18, 0.05, 12.0, 12.1, 12.2], "RPBE": [-0.12, 0.17, 10.8, 11.1, 11.3], "bonds_at_the_saddle": "Al–I 3.35 Å", "log10_prefactor": 12.6}, {"step": "AlI* → Al* + I*", "times": "2", "rev-vdW-DF2": [-0.14, 0.15, 10.7, 11.0, 11.2], "r²SCAN+rVV10": [-0.07, 0.25, 9.6, 10.0, 10.4], "optB88-vdW": [-0.18, 0.15, 10.7, 11.0, 11.2], "RPBE": [-0.14, 0.18, 10.4, 10.7, 11.0], "bonds_at_the_saddle": "Al–I 3.21 Å", "log10_prefactor": 12.3}, {"step": "Al(hfac)* + I* → Al(hfac)I*", "rev-vdW-DF2": [-0.32, 0.1, 10.9, 11.0, 11.2], "r²SCAN+rVV10": [-0.56, 0.04, 11.5, 11.6, 11.6], "optB88-vdW": [-0.33, 0.11, 10.7, 10.9, 11.1], "RPBE": [-0.41, 0.2, 9.8, 10.1, 10.4], "bonds_at_the_saddle": "Al–I 3.17 Å", "log10_prefactor": 11.9}, {"step": "Al(hfac)I* + I* → Al(hfac)I2*", "rev-vdW-DF2": [0.85, 0.87, 2.9, 4.6, 5.7], "r²SCAN+rVV10": [0.81, 0.86, 3.1, 4.7, 5.8], "optB88-vdW": [0.86, 0.88, 2.8, 4.5, 5.6], "RPBE": [0.95, 0.96, 2.0, 3.7, 5.0], "bonds_at_the_saddle": "Al–I 2.67 Å", "log10_prefactor": 12.2}, {"step": "Al(hfac)I2* → Al(hfac)I2(g)", "rev-vdW-DF2": [2.95, 2.95, -11.8, -6.4, -2.6], "r²SCAN+rVV10": [3.18, 3.18, -14.3, -8.5, -4.4], "optB88-vdW": [3.23, 3.23, -14.8, -8.9, -4.7], "RPBE": [0.79, 0.79, 11.1, 12.6, 13.1], "log10_prefactor": 19.5}, {"step": "3 Cu(s) + Al* → Cu3Al(s)", "times": "2/3", "reaction_energy_eV": {"rev-vdW-DF2": -0.91, "r²SCAN+rVV10": -1.19, "optB88-vdW": -0.76, "RPBE": -0.98}}, {"step": "1/2 Cu3Al(s) + Al* → 3/2 CuAl(s)", "times": "4/3", "reaction_energy_eV": {"rev-vdW-DF2": -0.44, "r²SCAN+rVV10": -0.68, "optB88-vdW": -0.34, "RPBE": -0.49}}]}, {"dose": "H2", "sum": "CCCHC(C)O* + 21/2 H2(g) + 6 F* + 4 I* + O* → CH3CCH(g) + C2H4(g) + 2 H2O(g) + 6 HF(g) + 4 HI(g)", "steps": [{"step": "CCCHC(C)O* → CHCC* + CCO*", "rev-vdW-DF2": [0.82, 1.5, -1.4, 1.3, 3.3], "r²SCAN+rVV10": [0.83, 1.46, -1.0, 1.6, 3.5], "optB88-vdW": [0.73, 1.5, -1.4, 1.4, 3.3], "RPBE": [0.56, 1.14, 2.5, 4.5, 6.0], "bonds_at_the_saddle": "C–C 2.09 Å", "log10_prefactor": 14.5}, {"step": "CCO* → C2* + O*", "rev-vdW-DF2": [-0.35, 0.79, 4.6, 6.0, 7.0], "r²SCAN+rVV10": [-0.41, 0.9, 3.5, 5.1, 6.2], "optB88-vdW": [-0.48, 0.73, 5.3, 6.5, 7.4], "RPBE": [-0.19, 1.17, 0.6, 2.7, 4.1], "bonds_at_the_saddle": "C–O 1.77 Å", "log10_prefactor": 13.0}, {"step": "H2(g) → H2*", "times": "21/2", "rev-vdW-DF2": [-0.05, 0.0, 5.8, 5.7, 5.7], "r²SCAN+rVV10": [-0.05, 0.0, 5.8, 5.7, 5.7], "optB88-vdW": [-0.06, 0.0, 5.8, 5.7, 5.7], "RPBE": [0.01, 0.01, 5.8, 5.7, 5.7]}, {"step": "H2* → 2 H*", "times": "21/2", "rev-vdW-DF2": [-0.36, 0.49, 6.2, 6.9, 7.3], "r²SCAN+rVV10": [-0.34, 0.64, 4.6, 5.6, 6.2], "optB88-vdW": [-0.46, 0.47, 6.5, 7.1, 7.5], "RPBE": [-0.26, 0.63, 4.7, 5.7, 6.3], "bonds_at_the_saddle": "H–H 0.97 Å", "log10_prefactor": 11.2}, {"step": "CHCC* + H* → CH2CC*", "rev-vdW-DF2": [-0.56, 0.68, 6.1, 7.3, 8.1], "r²SCAN+rVV10": [-0.63, 0.71, 5.7, 7.0, 7.9], "optB88-vdW": [-0.45, 0.74, 5.4, 6.7, 7.6], "RPBE": [-0.51, 0.66, 6.3, 7.5, 8.3], "bonds_at_the_saddle": "C–H 1.72 Å", "log10_prefactor": 13.2}, {"step": "CH2CC* + H* → CH3CC*", "rev-vdW-DF2": [-0.06, 1.26, -0.5, 1.8, 3.5], "r²SCAN+rVV10": [-0.13, 1.23, -0.2, 2.1, 3.7], "optB88-vdW": [-0.03, 1.38, -1.7, 0.8, 2.6], "RPBE": [-0.42, 1.34, -1.3, 1.2, 2.9], "bonds_at_the_saddle": "C–H 1.68 Å", "log10_prefactor": 12.9}, {"step": "CH3CC* + H* → CH3CCH*", "rev-vdW-DF2": [-0.78, 0.79, 3.9, 5.3, 6.3], "r²SCAN+rVV10": [-0.76, 0.82, 3.6, 5.0, 6.1], "optB88-vdW": [-0.75, 0.9, 2.7, 4.3, 5.4], "RPBE": [-0.77, 1.06, 1.0, 2.9, 4.2], "bonds_at_the_saddle": "C–H 1.83 Å", "log10_prefactor": 12.2}, {"step": "CH3CCH* → CH3CCH(g)", "rev-vdW-DF2": [1.94, 1.94, -3.0, 0.5, 2.9], "r²SCAN+rVV10": [1.94, 1.94, -2.9, 0.5, 2.9], "optB88-vdW": [2.07, 2.07, -4.3, -0.6, 1.9], "RPBE": [1.35, 1.35, 3.3, 5.7, 7.3], "log10_prefactor": 17.6}, {"step": "C2* + H* → CHC*", "rev-vdW-DF2": [-0.29, 0.59, 6.5, 7.6, 8.3], "r²SCAN+rVV10": [-0.19, 0.69, 5.5, 6.8, 7.6], "optB88-vdW": [-0.25, 0.66, 5.8, 7.0, 7.9], "RPBE": [-0.43, 0.7, 5.4, 6.6, 7.5], "bonds_at_the_saddle": "C–H 1.77 Å", "log10_prefactor": 12.8}, {"step": "CHC* + H* → C2H2*", "rev-vdW-DF2": [-0.93, 0.63, 5.5, 6.6, 7.4], "r²SCAN+rVV10": [-0.93, 0.64, 5.4, 6.5, 7.3], "optB88-vdW": [-0.89, 0.76, 4.1, 5.5, 6.5], "RPBE": [-0.95, 0.85, 3.1, 4.7, 5.7], "bonds_at_the_saddle": "C–H 1.67 Å", "log10_prefactor": 12.2}, {"step": "C2H2* + H* → CH2CH*", "rev-vdW-DF2": [-0.24, 0.78, 4.9, 6.3, 7.3], "r²SCAN+rVV10": [-0.21, 0.87, 4.0, 5.5, 6.6], "optB88-vdW": [-0.16, 0.85, 4.2, 5.7, 6.8], "RPBE": [-0.18, 0.85, 4.2, 5.7, 6.8], "bonds_at_the_saddle": "C–H 1.55 Å", "log10_prefactor": 13.2}, {"step": "CH2CH* + H* → C2H4*", "rev-vdW-DF2": [-0.82, 0.51, 7.8, 8.8, 9.5], "r²SCAN+rVV10": [-1.0, 0.4, 9.0, 9.8, 10.3], "optB88-vdW": [-0.73, 0.59, 6.9, 8.1, 8.8], "RPBE": [-0.92, 0.5, 8.0, 8.9, 9.5], "bonds_at_the_saddle": "C–H 1.92 Å", "log10_prefactor": 13.3}, {"step": "C2H4* → C2H4(g)", "rev-vdW-DF2": [1.38, 1.38, 2.6, 5.0, 6.7], "r²SCAN+rVV10": [1.38, 1.38, 2.6, 5.1, 6.8], "optB88-vdW": [1.48, 1.48, 1.5, 4.2, 6.0], "RPBE": [0.81, 0.81, 8.6, 10.0, 11.0], "log10_prefactor": 17.2}, {"step": "F* + H* → HF*", "times": "6", "rev-vdW-DF2": [1.7, 1.77, -5.6, -2.2, 0.1], "r²SCAN+rVV10": [1.68, 1.75, -5.3, -2.0, 0.3], "optB88-vdW": [1.9, 1.97, -7.7, -4.0, -1.4], "RPBE": [1.69, 1.82, -5.7, -2.5, -0.2], "bonds_at_the_saddle": "F–H 1.20 Å", "log10_prefactor": 13.3}, {"step": "HF* → HF(g)", "times": "6", "rev-vdW-DF2": [0.42, 0.42, 10.6, 11.3, 11.8], "r²SCAN+rVV10": [0.51, 0.51, 9.7, 10.6, 11.2], "optB88-vdW": [0.42, 0.42, 10.6, 11.3, 11.8], "RPBE": [0.16, 0.16, 13.0, 13.1, 13.1], "log10_prefactor": 15.0}, {"step": "H* + I* → HI*", "times": "4", "rev-vdW-DF2": [1.73, 1.8, -5.9, -2.6, -0.2], "r²SCAN+rVV10": [1.77, 1.84, -6.3, -2.8, -0.4], "optB88-vdW": [1.85, 1.91, -7.1, -3.5, -1.0], "RPBE": [1.68, 1.73, -5.2, -1.9, 0.3], "bonds_at_the_saddle": "I–H 1.65 Å", "log10_prefactor": 13.3}, {"step": "HI* → HI(g)", "times": "4", "rev-vdW-DF2": [0.38, 0.38, 10.9, 11.5, 11.8], "r²SCAN+rVV10": [0.38, 0.38, 10.9, 11.5, 11.9], "optB88-vdW": [0.42, 0.42, 10.5, 11.1, 11.6], "RPBE": [-0.02, 0.0, 13.0, 13.1, 13.1], "log10_prefactor": 14.8}, {"step": "H* + O* → OH*", "times": "2", "rev-vdW-DF2": [0.05, 1.01, 2.9, 4.7, 5.9], "r²SCAN+rVV10": [-0.08, 0.96, 3.4, 5.1, 6.3], "optB88-vdW": [0.21, 1.17, 1.2, 3.3, 4.7], "RPBE": [-0.01, 1.03, 2.6, 4.5, 5.7], "bonds_at_the_saddle": "O–H 1.45 Å", "log10_prefactor": 13.5}, {"step": "OH* + H* → H2O*", "times": "2", "rev-vdW-DF2": [0.88, 1.3, -0.4, 2.0, 3.7], "r²SCAN+rVV10": [0.74, 1.37, -1.1, 1.4, 3.2], "optB88-vdW": [1.41, -1.5, 1.1, 2.9], "RPBE": [0.77, 1.29, -0.2, 2.1, 3.7], "bonds_at_the_saddle": "O–H 1.32 Å", "log10_prefactor": 13.4}, {"step": "H2O* → H2O(g)", "times": "2", "rev-vdW-DF2": [0.76, 0.76, 8.1, 9.4, 10.2], "r²SCAN+rVV10": [0.89, 0.89, 6.8, 8.3, 9.3], "optB88-vdW": [0.76, 0.76, 8.1, 9.3, 10.2], "RPBE": [0.42, 0.42, 11.7, 12.4, 12.8], "log10_prefactor": 16.0}]}]}, "competing_reactions": {"fastest_steps_of_each_reactant_and_ligand": {"Cu(hfac)2*": [{"step": "Cu(hfac)2* → Cu(CF2C(O)CHC(CF3)O)(hfac)* + F*, with no saddle by assumption", "values": "as above"}, {"step": "Cu(hfac)2* → Cu(hfac)* + hfac*", "rev-vdW-DF2": [-1.48, 0.28, 9.8, 10.3, 10.7], "r²SCAN+rVV10": [-1.35, 0.53, 7.2, 8.2, 8.9], "optB88-vdW": [-1.54, 0.2, 10.7, 11.1, 11.3], "RPBE": [-1.23, 0.13, 11.5, 11.7, 11.9], "bonds_at_the_saddle": "Cu–O 3.65 Å", "log10_prefactor": 12.8}, {"step": "Cu(hfac)2* → Cu(CF3C(O)CC(CF3)O)(hfac)* + H*", "note": "Its top isn't a converged saddle, but is held where a learned potential's was. In DFT further bonds parted beyond its top.", "rev-vdW-DF2": [-0.17, 3.9, 5.5, 6.7], "r²SCAN+rVV10": [-0.08, 1.22, 2.4, 4.2, 5.6], "optB88-vdW": [-0.26, 1.12, 3.4, 5.1, 6.3], "RPBE": [0.01, 1.41, 0.3, 2.5, 4.1], "log10_prefactor": 14.9}, {"step": "Cu(hfac)2* → Cu(hfac)2(g)", "rev-vdW-DF2": [5.24, 5.24, -36.1, -26.5, -19.7], "r²SCAN+rVV10": [5.44, 5.44, -38.3, -28.3, -21.2], "optB88-vdW": [5.73, 5.73, -41.3, -30.7, -23.4], "RPBE": [2.63, 2.63, -8.3, -3.5, -0.2], "log10_prefactor": 19.6}], "AlI3*": [{"step": "AlI3* → AlI2* + I*", "values": "as above"}, {"step": "AlI3* → AlI3(g)", "rev-vdW-DF2": [2.52, 2.52, -8.8, -4.3, -1.2], "r²SCAN+rVV10": [2.61, 2.61, -9.8, -5.2, -1.9], "optB88-vdW": [2.61, 2.61, -9.8, -5.1, -1.9], "RPBE": [1.45, 1.45, 2.6, 5.0, 6.8], "log10_prefactor": 17.8}], "H2*": [{"step": "H2* → H2(g)", "rev-vdW-DF2": [0.05, 0.05, 12.0, 12.0, 11.9], "r²SCAN+rVV10": [0.05, 0.05, 12.1, 12.0, 11.9], "optB88-vdW": [0.06, 0.06, 11.9, 11.9, 11.8], "RPBE": [-0.01, 0.0, 12.7, 12.5, 12.4], "log10_prefactor": 12.4}, {"step": "H2* → 2 H*", "values": "as above"}], "hfac*": [{"step": "hfac* → CF2C(O)CHC(CF3)O* + F*", "rev-vdW-DF2": [-1.87, 0.01, 12.6, 12.6, 12.6], "r²SCAN+rVV10": [-1.89, 0.0, 12.9, 12.8, 12.8], "optB88-vdW": [-1.96, 0.0, 12.7, 12.7, 12.7], "RPBE": [-2.03, 0.06, 12.0, 12.1, 12.1], "bonds_at_the_saddle": "C–F 1.57 Å", "log10_prefactor": 12.6}, {"step": "hfac* → CF3C(O)CC(CF3)O* + H*", "rev-vdW-DF2": [0.68, 1.77, -3.5, -0.4, 1.7], "r²SCAN+rVV10": [0.75, 1.81, -3.9, -0.8, 1.4], "optB88-vdW": [0.67, 1.91, -4.9, -1.7, 0.6], "RPBE": [0.55, 1.67, -2.4, 0.5, 2.5], "bonds_at_the_saddle": "C–H 1.56 Å", "log10_prefactor": 15.1}]}, "the_precursor_alone": {"about": "One dose and purge of the precursor on the clean face at 400 °C, in rev-vdW-DF2's simulation.", "gases_given_off_less_taken_up_per_nm2": {"Cu(hfac)2(g)": -0.64}, "left_on_each_nm2": {"F*": 7.2, "O*": 0.98, "CCCHC(C)O*": 0.98, "Al*": 0.82, "Cu*": 0.29, "CC(O)CHC(C)O*": 0.22}, "one_of_its_routes": "4/5 CuAl(s) + Cu(hfac)2(g) → 1/5 Cu9Al4(s) + 2 CC(O)CHC(C)O* + 12 F*", "steps": [{"step": "Cu(hfac)2(g) → Cu(hfac)2*", "values": "as above"}, {"step": "Cu(hfac)2* → Cu(CF2C(O)CHC(CF3)O)(hfac)* + F*, with no saddle by assumption", "values": "as above"}, {"step": "Cu(CF2C(O)CHC(CF3)O)(hfac)* → Cu(hfac)* + CF2C(O)CHC(CF3)O*", "values": "as above"}, {"step": "Cu(hfac)* → Cu* + hfac*", "values": "as above"}, {"step": "hfac* → CF2C(O)CHC(CF3)O* + F*", "values": "as above"}, {"step": "CF2C(O)CHC(CF3)O* → CF3C(O)CHC(CF)O* + F*", "times": "2", "values": "as above"}, {"step": "CF3C(O)CHC(CF)O* → CF2C(O)CHC(CF)O* + F*", "times": "2", "values": "as above"}, {"step": "CF2C(O)CHC(CF)O* → CC(O)CHC(CF2)O* + F*", "times": "2", "values": "as above"}, {"step": "CC(O)CHC(CF2)O* → CC(O)CHC(CF)O* + F*", "times": "2", "values": "as above"}, {"step": "CC(O)CHC(CF)O* → CC(O)CHC(C)O* + F*", "times": "2", "values": "as above"}, {"step": "Cu* → Cu(s)", "values": "as above"}, {"step": "9/5 CuAl(s) → 1/5 Cu9Al4(s) + Al*", "times": "4/9", "reaction_energy_eV": {"rev-vdW-DF2": 0.4, "r²SCAN+rVV10": 0.63, "optB88-vdW": 0.31, "RPBE": 0.45}}, {"step": "9/4 Cu(s) + Al* → 1/4 Cu9Al4(s)", "times": "4/9", "reaction_energy_eV": {"rev-vdW-DF2": -0.84, "r²SCAN+rVV10": -1.13, "optB88-vdW": -0.69, "RPBE": -0.91}}]}, "by_thermodynamics": {"about": "Each reactant's most favourable overall reaction by itself or with the film, whatever its rate, among the calculated solids and this network's gases, by rev-vdW-DF2's free energy at 300 °C.", "Cu(hfac)2": {"reaction": "178/5 CuAl(s) + Cu(hfac)2(g) → 61/15 Cu9Al4(s) + 4/3 Al2O3(s) + 19/6 Al4C3(s) + 4 AlF3(s) + 1/2 CH4(g)", "electronic energy, and free energy at 200, 300 and 400 °C with each gas at 1 bar, in eV": {"rev-vdW-DF2": [-48.49, -46.84, -46.42, -46.05], "r²SCAN+rVV10": [-52.62, -50.97, -50.56, -50.18], "optB88-vdW": [-52.23, -50.59, -50.17, -49.8], "RPBE": [-39.83, -38.19, -37.77, -37.4]}, "agreement": "The functionals agree on the sign at 300 °C, where they differ by up to 12.79 eV, or 28% of its mean size."}, "AlI3": "none", "H2": "none"}, "decomposition_in_the_gas": {"method": "Single points in Gaussian bases in our DFT code, on PBE0-D3(BJ) structures, for the single steps that a search with the learned potential OrbMol-v2 found likeliest. Saddles have transition-state theory's rates, and bonds that break without one a ceiling, from rejoining at every collision. The rates are for 10 Pa of the vapour in 100 Pa of N2, and are forward ones alone, so less is lost where the products rejoin. Surfaces, chains and routes of several steps aren't counted, and can be far faster. Against 5 measured rates of silanes' and aluminium alkyls' eliminations at high pressure, the rates were off by a mean factor of 18.1 in ωB97M-V, 19.8 in PBE0-D3(BJ) and 86.0 in r²SCAN-D4. As free-energy barriers, in ωB97M-V, 8 differences between them of over 0.2 eV (0.68 on average) were 29% off, and 100% had the right sign. So ωB97M-V missed our pass mark (tenfold, with differences under 50% off and 85% right in sign). No transition metal's rate was checked, nor the slowing at low pressure. These rates aren't in the simulation.", "Cu(hfac)2": {"fastest_at_400_°C": "Cu(hfac)2 → Cu(hfac) + hfac", "log10 of a ceiling on the calculated channels' forward rate per second at 200, 300 and 400 °C": {"ωB97M-V": [-12.0, -6.1, -2.0], "PBE0-D3(BJ)": [-12.3, -6.5, -2.4], "r²SCAN-D4": [-9.9, -5.6, -2.3], "ωB97M(2)": [-8.6, -3.4, 0.3]}}, "AlI3": {"fastest_at_400_°C": "AlI3 → AlI2 + I", "log10 of a ceiling on the calculated channels' forward rate per second at 200, 300 and 400 °C": {"ωB97M-V": [-21.0, -15.3, -11.3], "PBE0-D3(BJ)": [-20.9, -15.2, -11.2], "r²SCAN-D4": [-20.4, -14.8, -10.9], "ωB97M(2)": [-22.0, -16.1, -12.0], "CCSD(T)": [-21.9, -16.1, -12.0]}, "notes_on_the_results": {"doubts": ["The splitting of Al2I6 isn't counted as decomposition. In ωB97M-V, 14.1% of the formula units in 10 Pa are single AlI3 at 100 °C, and 100% at 400 °C. The total lacks their reactions with each other, and the oligomers' own channels."]}}, "H2": {"fastest_at_400_°C": "H2 → 2 H", "log10 of a ceiling on the calculated channels' forward rate per second at 200, 300 and 400 °C": {"ωB97M-V": [-39.8, -31.6, -25.8], "PBE0-D3(BJ)": [-38.0, -30.1, -24.5], "r²SCAN-D4": [-39.4, -31.3, -25.6], "ωB97M(2)": [-39.8, -31.6, -25.8], "CCSD(T)": [-40.2, -31.9, -26.1]}}}}, "simulated_growth": {"about": "Simulated every 25 °C. Growth is the metal's atoms a nm² in the last cycle, and counts from 0.15. It's unlimited, as in chemical vapour deposition, if it's over 30 or if a dose of the precursor by itself still deposits over a quarter as much after 200 to 1,900 s of it, on the shared steps, which lack any traps or routes that this cycle's add. That deposit may then still be changing, by tenfold or more. What one reactant deposits otherwise is named at about that share, and etching is a net loss of the metal. Such rates assume an endless supply of gas. Self-limited growth needn't be saturated, since the cycle may clear the residues that stop a reactant by itself. A window is where growth is self-limited, the metal's share of the deposit is within 9 at.% of the film's, the precursor doesn't go on depositing with its residues, and no foreign solid is named. One is named only if it's favoured at the end of every dose (in unlimited growth, of the precursor's), among the elements and the incomplete set of compounds, nearly all binary, that were calculated. The face also has to hold over one atom a nm² of each of its foreign elements, even if only in whole ligands, so a solid may be favoured within a window too. Of several, the one that gains most for each of its atoms is named, though another may be more stable. All four functionals put every checked deposition from a halide, a carbonyl or RuO4 too far uphill, by about half of its enthalpy's mean size, so a lack of growth, or etching, may be false even where they agree.", "doubt": "As the precursor lands, a ligand already lets go of much of its hold on the metal, so its binding includes that, and its first barriers aren't those of the whole molecule. Whether a search finds such a form is partly chance, and can make similar precursors' binding differ by over 2 eV. The precursor's carbon has no sink in the model's main runs, so any that stays shuts the face, and limits the growth by assumption. A lack of deposition by the precursor alone, or a window's upper end, is therefore no sign that it's stable. In the other limit, if its carbon can also become graphite with no barrier, which may be too easy, the precursor alone still stops up to 650 °C in rev-vdW-DF2. Other residues, or fragments that don't reach bare C, can still shut the face, so that is no sign of stability either. Up to 400 °C the film is etched as CuI in only some functionals (325 to 400 °C in RPBE), so that may be their error. At 325 °C that gas's vapour pressure is about 1e-6 Pa in rev-vdW-DF2, 1e-10 Pa in r²SCAN+rVV10, 1e-7 Pa in optB88-vdW and 1e1 Pa in RPBE. Near or below the simulated amounts of F* and O*, DFT's layers rebuild the face or react, so their saturation is unsure, and a real face may go on reacting.", "rev-vdW-DF2": {"outcomes": {"50 to 225 °C": "no growth of CuAl, with solid Al2O3 favoured", "250 to 300 °C": "no growth of CuAl, with solid C favoured", "325 to 350 °C": "no growth of CuAl, with solid Al2O3 favoured", "375 to 450 °C": "no growth of CuAl", "475 to 525 °C": "etching", "550 to 650 °C": "etching; a dose converts or removes nearly all of the main solid within reach, so the amounts may depend on that assumed depth"}, "°C": [100, 150, 200, 250, 300, 350, 400], "Cu in a cycle": [0, 0, 0, -0.01, -0.019, 0, 0], "Al in a cycle": [0, 0, -0.013, -0.012, -0.022, -0.011, 0], "Cu from the precursor alone, with no sink for its carbon": [0, 0, 0, 0, 0, 0, 0], "Cu from the precursor alone, if its residues can form solids, and its carbon graphite, with no barrier": [0, 0, 0, 0, 0, 0, 0], "still_changing_in_the_last_cycle": "225 to 300 and 350 °C", "where_the_film_loses_almost_only_Al,_which_can't_last": "200 °C", "C left in broken ligands by its first dose": [7.3, 7.1, 7.0, 6.6, 6.2, 6.1, 6.0], "at_400_°C_where_the_cycles_give_no_growth": {"left_on_each_nm2": {"O*": 11, "Cu*": 8.2, "I*": 4.8, "CuI*": 0.13}}}, "r²SCAN+rVV10": {"outcomes": {"50 to 625 °C": "no growth of CuAl, with solid Al2O3 favoured", "650 °C": "etching, with solid Al2O3 favoured"}, "°C": [100, 150, 200, 250, 300, 350, 400], "Cu in a cycle": [0, 0, 0, 0, 0.0063, 0, 0], "Al in a cycle": [0, 0, 0, 0, 0, -0.011, 0], "Cu from the precursor alone, with no sink for its carbon": [0.0067, 0, 0, 0, 0, 0, 0], "Cu from the precursor alone, if its residues can form solids, and its carbon graphite, with no barrier": [0.0067, 0, 0, 0, 0, 0, 0], "still_changing_in_the_last_cycle": "350 °C", "C left in broken ligands by its first dose": [4.0, 5.7, 6.4, 6.4, 6.3, 6.2, 6.1], "at_400_°C_where_the_cycles_give_no_growth": {"left_on_each_nm2": {"O*": 11, "I*": 3.7, "Cu*": 1.5}, "most_limiting_step": "None was confirmed. Making H* + I* → HI* ten times faster both ways raises the growth a few cycles later from 0.00019 to 0.028, the most of 29 tried that pile up no residue, but that gain fades. Over the last 20 of 200 more cycles the mean growth is 0.00017 with that haste, and 0.00017 without. No other step was followed so long."}}, "optB88-vdW": {"outcomes": {"50 to 225 °C": "no growth of CuAl, with solid Al2O3 favoured", "250 to 275 °C": "no growth of CuAl, with solid C favoured", "300 °C": "no growth of CuAl, with solid Al2O3 favoured", "325 to 450 °C": "no growth of CuAl", "475 to 525 °C": "etching", "550 to 650 °C": "etching; a dose converts or removes nearly all of the main solid within reach, so the amounts may depend on that assumed depth"}, "°C": [100, 150, 200, 250, 300, 350, 400], "Cu in a cycle": [0, 0, 0, -0.016, 0, 0.0065, 0], "Al in a cycle": [-0.0068, 0, -0.013, -0.027, -0.049, 0, 0], "Cu from the precursor alone, with no sink for its carbon": [0, 0, 0, 0, 0, 0, 0], "Cu from the precursor alone, if its residues can form solids, and its carbon graphite, with no barrier": [0, 0, 0, 0, 0, 0, 0.0059], "still_changing_in_the_last_cycle": "200 to 275 and 400 °C", "where_the_film_loses_almost_only_Al,_which_can't_last": "75 to 100, 175 and 300 °C", "C left in broken ligands by its first dose": [7.7, 7.5, 7.0, 6.2, 5.9, 5.9, 5.9], "at_400_°C_where_the_cycles_give_no_growth": {"left_on_each_nm2": {"O*": 10, "Cu*": 8.2, "I*": 5.2, "F*": 0.18}}}, "RPBE": {"outcomes": {"50 to 225 °C": "no growth of CuAl, with solid Al2O3 favoured", "250 to 300 °C": "no growth of CuAl, with solid C favoured", "325 to 375 °C": "etching, with solid C favoured", "400 to 450 °C": "etching, with solid C favoured; a dose converts or removes nearly all of the main solid within reach, so the amounts may depend on that assumed depth", "475 to 650 °C": "etching; a dose converts or removes nearly all of the main solid within reach, so the amounts may depend on that assumed depth"}, "°C": [100, 150, 200, 250, 300, 350, 400], "Cu in a cycle": [0, 0, -0.015, 0, -0.033, -0.62, -7.5], "Al in a cycle": [0, -0.0066, -0.016, -0.014, -0.039, -0.62, -7.5], "Cu from the precursor alone, with no sink for its carbon": [0, 0, 0, 0, 0, 0, 0], "Cu from the precursor alone, if its residues can form solids, and its carbon graphite, with no barrier": [0, 0, 0, 0, 0, 0, 0], "still_changing_in_the_last_cycle": "200 to 250 °C", "where_the_film_loses_almost_only_Al,_which_can't_last": "150 to 175 °C", "C left in broken ligands by its first dose": [7.6, 7.0, 6.2, 5.4, 5.0, 5.0, 5.0], "at_300_°C_where_the_cycles_give_no_growth": {"left_on_each_nm2": {"Cu*": 8.2, "F*": 3.8, "I*": 2.3, "O*": 1.8}}}, "rev-vdW-DF2, if every adsorbate crowds every other": {"50 to 650 °C": "no growth of CuAl, with solid Al2O3 favoured"}, "rev-vdW-DF2, if a metal atom can join or leave the film with one halogen, as at a kink": {"50 to 225 °C": "no growth of CuAl, with solid Al2O3 favoured", "250 to 300 °C": "no growth of CuAl, with solid C favoured", "325 to 350 °C": "no growth of CuAl, with solid Al2O3 favoured", "375 to 450 °C": "no growth of CuAl", "475 to 525 °C": "etching", "550 to 650 °C": "etching; a dose converts or removes nearly all of the main solid within reach, so the amounts may depend on that assumed depth"}}, "one_simulated_cycle": {"about": "Cycle 67 of rev-vdW-DF2's simulation at 400 °C, on each nm². Only the largest amounts are given.", "doses": [{"dose": "Cu(hfac)2", "gases_given_off_less_taken_up": {}, "left_after_its_purge": {"O*": 11, "Cu*": 8.2, "I*": 4.8, "CuI*": 0.13}, "change_in_solids": {}}, {"dose": "AlI3", "gases_given_off_less_taken_up": {"AlI(g)": 0.88, "AlI3(g)": -0.88, "I2(g)": 0.61, "I(g)": 0.082}, "left_after_its_purge": {"O*": 11, "Cu*": 8.2, "I*": 5.2, "CuI*": 0.12}, "change_in_solids": {}}, {"dose": "H2", "gases_given_off_less_taken_up": {"HI(g)": 0.43, "H2(g)": -0.23, "HF(g)": 0.0061, "I(g)": 0.005}, "left_after_its_purge": {"O*": 11, "Cu*": 8.2, "I*": 4.8, "CuI*": 0.13}, "change_in_solids": {}}]}, "simulated_window_up_to_400_°C": {"rev-vdW-DF2": "none", "r²SCAN+rVV10": "none", "optB88-vdW": "none", "RPBE": "none", "agreement": "No functional has one.", "rev-vdW-DF2, if every adsorbate crowds every other": "none", "rev-vdW-DF2, if the steps whose tops weren't found have no barrier": "none", "rev-vdW-DF2, if a metal atom can join or leave the film with one halogen, as at a kink": "none"}}